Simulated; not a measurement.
{"formula": "La6Sb2As3Te", "space_group": "C2/m", "property": "Bader charges", "method": {"name": "r²SCAN+rVV10, with Bader's analysis of the density", "program": "our DFT code", "known_error": "In our tests on over 100 crystals, our DFT code's and VASP's mean charges of an element differed by 0.01 e in the median, and by about 0.3 e at most, in perchlorates, where our DFT code's match a calculation with all the electrons."}, "notes": ["A Bader charge is not an oxidation state: in a salt it's usually smaller, and in an alloy it also counts how the atoms share the space.", "Our own script averages the atoms' charges, and gives any maximum of the density on a bond between two like atoms of a non-metal or metalloid to those atoms.", "Electrons between the atoms, as in an electride, count as an atom's unless the density has a maximum there.", "The values leave out spin–orbit coupling."], "values": {"mean_charges_e": {"La": 1.62, "Sb": -1.61, "As": -1.73, "Te": -1.32}, "mean_basin_volumes_Å3": {"La": 23.7, "Sb": 43.4, "As": 36.7, "Te": 42.3}}, "structure": {"cell": {"a": 19.57, "b": 4.466, "c": 8.996, "beta": 103.77}, "sites": [["La", "4i", 0.164, 0, 0.0912], ["La", "4i", 0.1719, 0, 0.576], ["La", "4i", 0.4964, 0, 0.7644], ["Sb", "4i", 0.3344, 0, 0.1686], ["As", "2a", 0, 0, 0], ["As", "4i", 0.3344, 0, 0.6662], ["Te", "2c", 0, 0, 0.5]], "relaxed_in": "r²SCAN+rVV10", "starting_structure": "a calculated one from the Alexandria database"}, "ground_state": {"method": "r²SCAN+rVV10", "program": "our DFT code", "energy_above_hull_meV_per_atom": 7, "magnetic_order": "none"}, "run_times": {"this_property": ["Our DFT code, r²SCAN+rVV10 single point with Bader charges (12 atoms, 270 k-points): 30 s on 16 vCPUs (AMD EPYC)."]}}